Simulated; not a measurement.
{"material": "amorphous Ti₇₂Ta₂₈ oxide", "family": "optical oxide films and glasses", "design": {"base": "Ti", "second": "Ta", "second_percent": 28, "third": null, "third_percent": 0, "fourth": null, "fourth_percent": 0}, "nominal_atomic_percent": {"O": 68.15, "Ta": 8.92, "Ti": 22.93}, "method": "One cell of this glass, which learned potentials quenched from the melt and DFT then relaxed. One cell's values scatter about the glass's. Springs kept the hot anions from pairing. So fast a quench leaves more disorder than a real glass has, and the composition may really crystallise or unmix. VASP then calculated the cells in r²SCAN+rVV10 at one k-point, without spin. A cell counts as relaxed if no force is over 0.15 eV/Å. A learned potential proposes how the ions follow a strain or a field, and directions in which it slides are pinned. That can leave one cell's modulus a fifth too high. The moduli are Voigt's averages, an upper bound. Neighbours are counted within 1.32 times the cation's usual distance to its three nearest anions, and their means are over the cations. The mean bond length averages each kind of bond's median. The formation energy is from the elements' crystals and molecules, whose runs had their own cutoff and k-meshes, with no correction. The electrons' responses are plain r²SCAN's. The spectrum is of independent electrons on a finer mesh, with the empty bands raised by HSE06's shift. Tauc's line is fitted where α is 30,000 to 200,000 per cm, and no gap is given where it ends well below the cells' lowest transitions. The index is at 633 nm, from ε∞ in a finite field, with that spectrum's dispersion.", "check_against_measurements": {"summary": "Against measurements on dense films and bulk glasses of oxides and oxynitrides, this method's mean error, and its root-mean-square error in a change, were: density 1% low and 5% (45 cases); Young's modulus 18% low and 21% (29 cases); index 1% high and 3% (34 cases); dielectric constant κ 3% low and 37% (76 cases); Tauc gap 13% low and 23% (31 cases, and 1 with no value). Over amorphous materials of all sorts, they were 1% high and 2% for 50 bond lengths, and 1% high and 13% for 53 coordination numbers. No formation energy or thermal conductivity was compared.", "properties": {"density": {"bar": "met", "least_change_taken_as_resolved": "12%"}, "Young's modulus": {"bar": "missed, with an error in a change of 21% (23% among films), against a bar of 11% and 64% for predicting no change", "least_change_taken_as_resolved": "26%"}, "refractive index": {"bar": "missed, with an error in a change of 4.1% among films, against a bar of 3.5% and 19% for predicting no change", "least_change_taken_as_resolved": "7%"}, "dielectric constant κ": {"bar": "missed, with an error in a change of 37% (45% among films), against a bar of 15% and 90% for predicting no change", "least_change_taken_as_resolved": "57%"}, "Tauc gap": {"bar": "missed, with an error in a change of 23%, against a bar of 9% and 39% for predicting no change", "least_change_taken_as_resolved": "26%"}, "mean bond length": {"bar": "missed, with an error in a change of 2.7% among films, against a bar of 2% and 22% for predicting no change", "least_change_taken_as_resolved": "4%"}, "mean coordination number": {"bar": "missed, with an error in a change of 13% (15% among films), against a bar of 10% and 69% for predicting no change", "least_change_taken_as_resolved": "17%"}}}, "atoms_in_the_cell": {"O": 71, "Ta": 10, "Ti": 23}, "density_g_per_cm3": 5.206, "youngs_modulus_gpa": 100.89, "mean_coordination": 5.455, "mean_bond_length_angstrom": 1.939, "formation_energy_ev_per_atom": -3.19, "bulk_modulus_gpa": 95.915, "shear_modulus_gpa": 38.081, "failures": [], "structure_from_the_learned_potential": {"cubic_cell_side_angstrom": 10.874, "positions_angstrom": {"O": [[9.964, 10.186, 2.644], [4.559, 5.664, 8.629], [3.494, 4.675, 1.024], [3.591, 7.006, 10.437], [0.053, 4.03, 1.891], [9.674, 5.26, 4.739], [4.313, 3.289, 4.05], [2.299, 0.717, 8.63], [1.793, 5.676, 8.481], [3.309, 7.825, 7.665], [7.482, 9.403, 3.371], [8.231, 0.185, 0.711], [8.382, 1.932, 9.254], [0.516, 7.473, 6.869], [10.835, 8.255, 4.387], [10.085, 7.007, 9.313], [6.306, 3.628, 8.461], [9.564, 9.448, 7.816], [7.383, 6.637, 4.232], [2.742, 1.521, 5.368], [3.022, 3.41, 9.543], [9.415, 10.495, 5.388], [0.256, 3.27, 9.808], [2.579, 7.714, 5.098], [10.3, 4.639, 7.69], [2.068, 5.268, 5.577], [3.329, 1.765, 1.309], [5.666, 2.791, 2.09], [1.343, 9.064, 8.924], [1.907, 9.627, 3.287], [8.187, 3.06, 0.849], [10.675, 8.778, 0.432], [1.263, 0.059, 0.586], [10.517, 1.546, 7.542], [9.042, 7.368, 2.334], [4.319, 9.596, 8.946], [6.377, 9.189, 5.996], [8.272, 8.452, 10.583], [6.311, 3.486, 5.728], [5.313, 6.421, 6.052], [8.867, 7.753, 5.809], [7.127, 6.518, 1.144], [0.544, 6.375, 2.987], [7.146, 10.503, 9.131], [2.824, 6.975, 2.212], [6.444, 7.588, 8.189], [4.021, 10.777, 3.405], [5.794, 0.828, 4.88], [9.51, 5.177, 10.789], [10.02, 10.719, 9.761], [8.912, 2.989, 5.987], [5.602, 8.349, 10.692], [1.316, 5.552, 0.034], [10.428, 1.724, 1.218], [5.365, 8.323, 2.593], [5.885, 1.75, 10.456], [3.376, 9.482, 0.964], [2.241, 3.886, 3.104], [7.174, 1.059, 3.039], [7.492, 5.466, 6.741], [0.621, 3.119, 4.901], [7.492, 3.734, 3.64], [3.846, 10.185, 6.263], [5.87, 10.646, 1.289], [9.58, 1.755, 3.67], [3.993, 3.871, 6.579], [1.451, 1.145, 3.143], [1.664, 3.107, 7.142], [1.3, 10.032, 6.205], [7.497, 0.844, 7.039], [5.08, 1.155, 7.745]], "Ta": [[2.786, 9.89, 7.971], [9.018, 0.579, 8.177], [5.563, 4.733, 7.108], [6.908, 7.423, 6.364], [10.242, 10.661, 0.822], [2.58, 0.121, 1.886], [2.651, 3.498, 5.262], [6.979, 1.704, 1.084], [1.67, 5.344, 1.868], [10.458, 9.042, 6.144]], "Ti": [[8.801, 0.069, 3.751], [2.67, 10.716, 4.931], [6.131, 2.623, 4.07], [3.867, 3.271, 2.118], [2.117, 6.73, 6.708], [7.097, 7.565, 2.737], [8.067, 4.379, 5.257], [6.457, 1.853, 8.709], [9.538, 6.885, 4.139], [1.71, 2.435, 8.796], [5.803, 0.059, 6.474], [10.541, 8.774, 9.472], [4.185, 7.964, 1.082], [4.756, 7.711, 9.013], [9.968, 3.361, 0.419], [0.212, 2.473, 3.131], [10.589, 3.18, 6.595], [3.073, 5.235, 9.768], [1.715, 7.85, 3.603], [8.775, 6.858, 0.518], [6.959, 9.715, 10.65], [10.865, 5.35, 9.235], [5.833, 10.332, 3.054]]}}, "structure_relaxed_by_dft": {"cubic_cell_side_angstrom": 10.888, "positions_angstrom": {"O": [[9.952, 10.201, 2.649], [4.569, 5.68, 8.657], [3.48, 4.716, 1.008], [3.573, 7.047, 10.431], [0.045, 4.049, 1.881], [9.653, 5.266, 4.741], [4.322, 3.304, 4.044], [2.339, 0.73, 8.592], [1.821, 5.685, 8.47], [3.34, 7.85, 7.654], [7.458, 9.401, 3.378], [8.246, 0.163, 0.726], [8.387, 1.911, 9.282], [0.567, 7.467, 6.812], [10.832, 8.281, 4.37], [10.22, 7.041, 9.193], [6.319, 3.651, 8.494], [9.634, 9.457, 7.833], [7.329, 6.678, 4.319], [2.732, 1.532, 5.35], [3.041, 3.416, 9.553], [9.427, 10.474, 5.39], [0.262, 3.248, 9.823], [2.593, 7.723, 5.049], [10.335, 4.621, 7.68], [2.056, 5.272, 5.559], [3.359, 1.808, 1.32], [5.698, 2.809, 2.087], [1.385, 9.104, 8.926], [1.931, 9.675, 3.274], [8.195, 3.073, 0.849], [10.783, 8.847, 0.44], [1.27, 0.16, 0.56], [10.527, 1.528, 7.561], [8.954, 7.301, 2.349], [4.367, 9.616, 8.94], [6.398, 9.185, 6.047], [8.289, 8.33, 10.699], [6.307, 3.494, 5.742], [5.319, 6.427, 6.097], [8.905, 7.75, 5.838], [6.922, 6.453, 1.277], [0.523, 6.395, 2.987], [7.233, 10.414, 9.169], [2.781, 7.008, 2.174], [6.471, 7.581, 8.236], [4.036, 10.867, 3.39], [5.845, 0.839, 4.901], [9.482, 5.202, 10.764], [10.012, 10.718, 9.79], [8.921, 2.963, 6.024], [5.6, 8.36, 10.728], [1.292, 5.544, 10.886], [10.407, 1.748, 1.24], [5.3, 8.374, 2.634], [5.899, 1.745, 10.454], [3.36, 9.519, 0.945], [2.247, 3.92, 3.091], [7.174, 1.053, 3.02], [7.508, 5.461, 6.782], [0.621, 3.126, 4.897], [7.531, 3.716, 3.666], [3.871, 10.217, 6.239], [5.879, 10.663, 1.273], [9.59, 1.741, 3.706], [3.984, 3.89, 6.59], [1.444, 1.18, 3.112], [1.672, 3.094, 7.145], [1.323, 10.043, 6.193], [7.507, 0.807, 7.069], [5.113, 1.149, 7.765]], "Ta": [[2.831, 9.91, 7.951], [9.029, 0.548, 8.194], [5.56, 4.745, 7.122], [6.949, 7.42, 6.404], [10.267, 10.691, 0.827], [2.582, 0.159, 1.864], [2.658, 3.501, 5.256], [6.999, 1.7, 1.072], [1.65, 5.359, 1.848], [10.5, 9.05, 6.155]], "Ti": [[8.804, 0.076, 3.763], [2.677, 10.734, 4.914], [6.146, 2.626, 4.071], [3.901, 3.316, 2.112], [2.164, 6.731, 6.682], [7.008, 7.581, 2.826], [8.079, 4.346, 5.308], [6.484, 1.89, 8.723], [9.548, 6.892, 4.135], [1.735, 2.441, 8.816], [5.82, 0.053, 6.49], [10.617, 8.793, 9.504], [4.158, 7.99, 1.074], [4.766, 7.725, 9.019], [9.985, 3.37, 0.397], [0.195, 2.496, 3.133], [10.622, 3.158, 6.611], [3.08, 5.247, 9.781], [1.694, 7.884, 3.579], [8.563, 6.71, 0.609], [7.004, 9.673, 10.699], [0.014, 5.391, 9.214], [5.817, 10.36, 3.039]]}}, "run_times": ["melt and quench on the learned potential PET-MAD-S 1.6, 6 runs (97 to 104 atoms): 4,672 to 7,988 s each on 4 vCPUs (Intel Xeon).", "r²SCAN+rVV10 relaxation in VASP, 6 runs (97 to 104 atoms): 509 to 8,505 s each on 16 vCPUs (AMD EPYC, Intel Xeon).", "r²SCAN response to a field in VASP, 4 runs (97 to 104 atoms): 1,057 to 1,952 s each on 16 vCPUs (AMD EPYC, Intel Xeon).", "r²SCAN+rVV10 force constants in VASP, 4 runs (97 to 104 atoms): 527 to 894 s each on 16 vCPUs (Intel Xeon).", "r²SCAN+rVV10 elastic constants in VASP, 6 runs (97 to 104 atoms): 962 to 2,219 s each on 16 vCPUs (AMD EPYC, Intel Xeon).", "HSE06 levels in VASP, 4 runs (97 to 104 atoms): 216 to 333 s each on 16 vCPUs (AMD EPYC, Intel Xeon).", "r²SCAN optical spectrum in VASP, 4 runs (97 to 104 atoms): 519 to 1,307 s each on 16 vCPUs (AMD EPYC, Intel Xeon)."]}